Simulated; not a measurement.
{"formula": "Bi34Ir3Br37", "space_group": "P1", "property": "Mössbauer parameters", "of": {"nucleus": "193Ir"}, "method": {"name": "r²SCAN+rVV10", "program": "dft", "known_error": "These runs use's own PAW data, which differ from the ground state's."}, "notes": ["Spin–orbit coupling is left out, which can move the gradients at and beside Bi and Ir. In our tests it moved some heavy elements' by next to nothing, and Bi's in Bi₂Se₃ by over half."], "caution": "The crystal's structure or ground state is in some doubt; see the notes after the results.", "values": {"sites": {"Ir1": {"isomer_shift_mm_per_s": -0.18, "quadrupole_splitting_mm_per_s": -0.3, "Vzz_1e21_V_per_m2": -1.88, "asymmetry": 0.35, "Vzz_axis": "at 80° to its shortest bond (to Bi)"}, "Ir2": {"isomer_shift_mm_per_s": -0.16, "quadrupole_splitting_mm_per_s": 0.41, "Vzz_1e21_V_per_m2": 2.62, "asymmetry": 0.39, "Vzz_axis": "at 50° to its shortest bond (to Bi)"}, "Ir3": {"isomer_shift_mm_per_s": -0.13, "quadrupole_splitting_mm_per_s": 0.49, "Vzz_1e21_V_per_m2": 2.92, "asymmetry": 0.74, "Vzz_axis": "at 24° to its shortest bond (to Bi)"}}, "mean_isomer_shift_mm_per_s": -0.16}, "structure": {"cell": {"a": 12.985, "b": 13.072, "c": 16.311, "alpha": 89.5, "beta": 89.63, "gamma": 61.04}, "sites": [["Bi", "1a", 0, 0, 0], ["Bi", "1a", 0.0403, 0.5813, 1.0216], ["Bi", "1a", 0.0169, 0.4069, 0.3341], ["Bi", "1a", -0.0169, 0.4849, 0.8481], ["Bi", "1a", 0.0893, 0.6562, 0.3322], ["Bi", "1a", 0.0923, 0.646, 0.8478], ["Bi", "1a", 0.1631, 0.3179, -0.0295], ["Bi", "1a", 0.2142, 0.2745, 0.5183], ["Bi", "1a", 0.2891, 0.5219, 0.5163], ["Bi", "1a", 0.3079, 0.4771, -0.0167], ["Bi", "1a", 0.3044, 0.9218, 0.8568], ["Bi", "1a", 0.2705, 0.3845, 0.8202], ["Bi", "1a", 0.3321, 0.3389, 0.3226], ["Bi", "1a", 0.3216, 0.9334, 0.3321], ["Bi", "1a", 0.3519, 0.7477, 0.6586], ["Bi", "1a", 0.432, 0.9894, 0.6663], ["Bi", "1a", 0.468, 0.9072, 0.1838], ["Bi", "1a", 0.4208, 0.6906, 0.266], ["Bi", "1a", 0.5438, 0.6028, 0.8446], ["Bi", "1a", 0.5888, 0.7755, 0.3512], ["Bi", "1a", 0.6238, 0.8496, 0.8522], ["Bi", "1a", 0.6272, 0.2722, 0.1867], ["Bi", "1a", 0.6519, 0.6442, 0.1904], ["Bi", "1a", 0.6694, 0.6761, 0.6562], ["Bi", "1a", 0.6789, 0.0812, 0.9948], ["Bi", "1a", 0.6515, 0.1718, 0.5079], ["Bi", "1a", 0.7687, 0.3176, 0.9964], ["Bi", "1a", 0.7869, 0.2932, 0.5523], ["Bi", "1a", 0.7537, 0.139, 0.691], ["Bi", "1a", 0.8508, 0.9486, 0.1878], ["Bi", "1a", 0.9538, 0.177, 0.1894], ["Bi", "1a", 0.9214, 1.0194, 0.537], ["Bi", "1a", 0.9701, 0.5938, 0.5254], ["Bi", "1a", 0.9853, 0.1302, 0.6749], ["Ir", "1a", 0.1522, 0.4648, 0.426], ["Ir", "1a", 0.4866, 0.7971, 0.7578], ["Ir", "1a", 0.8111, 0.1337, 0.0934], ["Br", "1a", 0.068, 0.1948, 0.4261], ["Br", "1a", 0.0739, 0.7887, 0.1021], ["Br", "1a", 0.1038, 0.6664, 0.636], ["Br", "1a", 0.0538, 0.961, 0.2845], ["Br", "1a", 0.1238, 0.8947, 0.7587], ["Br", "1a", 0.1637, 0.0519, 0.0907], ["Br", "1a", 0.2068, 0.2558, 0.2193], ["Br", "1a", 0.2248, 0.1441, 0.7682], ["Br", "1a", 0.2162, 0.7461, 0.4369], ["Br", "1a", 0.2714, 0.9566, 0.5552], ["Br", "1a", 0.2808, 0.5289, 0.2055], ["Br", "1a", 0.31, 0.713, 0.9466], ["Br", "1a", 0.4032, 0.2934, 0.614], ["Br", "1a", 0.4233, 0.5175, 0.7403], ["Br", "1a", 0.4197, 0.1179, 0.422], ["Br", "1a", 0.4366, 0.9812, 0.9763], ["Br", "1a", 0.4344, 0.2541, 0.0717], ["Br", "1a", 0.4937, 0.4125, 0.4043], ["Br", "1a", 0.5441, 0.4837, 0.0775], ["Br", "1a", 0.5319, 0.6175, 0.5392], ["Br", "1a", 0.546, 0.0792, 0.7792], ["Br", "1a", 0.5834, 0.0429, 0.2273], ["Br", "1a", 0.6151, 0.2797, 0.8805], ["Br", "1a", 0.6272, 0.8744, 0.5501], ["Br", "1a", 0.7423, 0.6185, 0.9471], ["Br", "1a", 0.7344, 0.4007, 0.2693], ["Br", "1a", 0.7647, 0.8406, 0.0675], ["Br", "1a", 0.752, 0.4508, 0.7521], ["Br", "1a", 0.8093, 0.5261, 0.4447], ["Br", "1a", 0.7491, 0.1322, 0.3401], ["Br", "1a", 0.823, 0.7522, 0.7369], ["Br", "1a", 0.8637, 0.9463, 0.8768], ["Br", "1a", 0.8748, 0.8086, 0.4214], ["Br", "1a", 0.9203, 0.3859, 0.0908], ["Br", "1a", 0.93, 0.6173, 0.2248], ["Br", "1a", 0.9745, 0.1938, 0.8882], ["Br", "1a", 1.0267, 0.4025, 0.6518]], "relaxed_in": "r²SCAN+rVV10", "starting_structure": "a calculated one from the Materials Project"}, "ground_state": {"method": "r²SCAN+rVV10", "program": "dft", "energy_above_hull_meV_per_atom": 32, "magnetic_order": "none"}, "notes_on_the_results": {"notes": ["The parameters are for atoms at rest. Velocities are for the γ ray of 73 keV. The splitting has the sign of eQVzz, for the ground level's tabulated quadrupole moment Q of +751 mb (Stone, IAEA, INDC(NDS)-0833, 2021). A site's number counts its element's sites in the structure's order.", "By Löwdin's projections in the DFT code, Ir1's d orbitals hold 8.16 electrons, and dxy + dx²−y² − (dxz + dyz)/2 − dz² is −0.02, with z along the axis of Vzz; Ir2's d orbitals hold 8.16 electrons, and dxy + dx²−y² − (dxz + dyz)/2 − dz² is +0.02, with z along the axis of Vzz; Ir3's d orbitals hold 8.15 electrons, and dxy + dx²−y² − (dxz + dyz)/2 − dz² is +0.03, with z along the axis of Vzz. These counts move charge from anions to cations, so they compare only between sites with like neighbours, and to about 0.03 electron. A positive imbalance makes Vzz more positive, but uneven p orbitals, which aren't counted, often outweigh it.", "The isomer shift is against Ir metal, from the density at the nucleus by a straight line that is fitted to the measured shifts of 7 sites. So few sites make the known error itself unsure, and five of them are complex ions, which we calculated in salts of our own choice.", "The remaining notes are on the crystal's structure and ground state.", "The crystal's relaxation moved far from the starting structure.", "The crystal's strongest bonds, judged by their lengths, formed layers before its relaxation, and now form a three-dimensional network.", "The ground state's band edges weren't searched for again with spin–orbit coupling, so its gap with that may be too wide.", "In our tests on compounds of Rh, Ir, Pd, Pt or Au with oxygen or a halogen, so narrow a gap in r²SCAN+rVV10 was typically 45 to 65% narrower than HSE06's, which may itself be too wide."]}, "run_times": {"this_property": ["r²SCAN+rVV10 single point with electric field gradients (74 atoms, 3×3×3 k-mesh): 3.1 min on 16 vCPUs (Intel Xeon).", "r²SCAN+rVV10 single point (74 atoms, 3×3×3 k-mesh): 23 min on 16 vCPUs (Intel Xeon).", "Together these used 7.0 vCPU-hours."]}}